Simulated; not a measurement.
{"formula": "K3H5P4O14", "space_group": "C2/c", "property": "refractive index and optical absorption", "method": {"name": "r²SCAN by independent particles, moved to HSE06's gap, without excitons, local fields, phonons or spin–orbit coupling", "program": "dft", "known_error": "In our tests on 54 crystals with direct gaps over 1.2 eV, it missed the refractive index measured below the gap by 3% on average, while Abbe numbers were about a quarter too high, and absorption near the edge was often only half the measured."}, "notes": ["The onsets share the error of HSE06's gap. In our tests on 19 crystals other than halides to which it gave over 6 eV, HSE06 missed the measured gap, mostly an edge of absorption, by 0.65 eV on average, and was usually too narrow.", "The remaining notes are on the crystal's structure and ground state.", "The gap in r²SCAN is typically 20 to 30% too narrow, by our tests."], "structure": {"cell": {"a": 17.195, "b": 8.937, "c": 10.949, "beta": 128.98}, "sites": [["K", "4e", 0, 0.4402, 0.25], ["K", "8f", 0.1519, 0.0545, 0.3851], ["H", "4a", 0, 0, 0], ["H", "8f", 0.1733, 0.3196, 0.0532], ["H", "8f", 0.2501, 0.0316, 0.734], ["P", "8f", 0.0323, 0.2392, 0.9844], ["P", "8f", 0.1782, 0.3088, 0.6902], ["O", "8f", 0.0095, 0.0786, 0.9212], ["O", "8f", 0.0688, 0.2534, 0.1478], ["O", "8f", 0.0674, 0.3363, 0.6367], ["O", "8f", 0.1012, 0.3144, 0.9544], ["O", "8f", 0.1738, 0.3152, 0.5502], ["O", "8f", 0.2185, 0.1666, 0.788], ["O", "8f", 0.2374, 0.4424, 0.808]], "relaxed_in": "r²SCAN", "starting_structure": "a measured one from the Crystallography Open Database"}, "values": {"refractive_index_at_long_wavelengths": 1.52, "electronic_permittivity": 2.3, "refractive_index_at_589_nm": 1.52, "refractive_index_at_589_nm_by_polarisation": {"at 18° from a": 1.51, "along b": 1.52, "at 21° from c": 1.54}, "birefringence_at_long_wavelengths": 0.026, "birefringence_at_589_nm": 0.027, "abbe_number": 87, "onset_of_direct_absorption_at_1_per_μm_eV": 8.06, "onset_above_band_gap_eV": 0.7, "onset_of_direct_absorption_at_10_per_μm_eV": 9.25, "direct_absorption_at_589_nm_per_μm": 0, "efficiency_of_an_ideal_solar_cell_0.5_μm_thick_by_direct_absorption_percent": 0.0}, "ground_state": {"method": "r²SCAN", "program": "dft", "energy_above_hull_meV_per_atom": 0, "magnetic_order": "none"}, "notes_on_the_results": {"notes": ["Every transition is moved up by 1.15 eV, which makes the least direct gap 7.39 eV, as in HSE06. The band gap in HSE06 is 7.35 eV, and without phonons nothing is absorbed between the two.", "The transition across r²SCAN's least direct gap, at Γ, is weak: its Kane energy 2|p|²/m is 0.05 eV, as a mean over polarisations. The first transition at that point whose mean Kane energy is 1 eV or more lies 1.44 eV higher.", "Direct absorption that is under 1 per μm, but can still matter in a thick piece, begins at the least direct gap of 7.39 eV.", "Some polarisation reaches 1 per μm at 7.94 eV, and at 8.39 eV all of them do, a spread of 0.46 eV. The first polarisation lies at 26° from a and the last at 14° from c, 90° apart.", "Up to 14 eV, the mean ε₂, smoothed by 0.1 eV, has a peak of 2.6 at 11.3 eV."]}, "run_times": {"this_property": ["HSE06 single point with band energies (52 atoms, 16 k-points, bands at 4 k-points): 41 s on 32 vCPUs (AMD EPYC).", "r²SCAN single point with independent-particle optics (52 atoms, 36 k-points, 290 bands, k·p interpolation between the k-points): 54 s on 16 vCPUs (AMD EPYC).", "r²SCAN single point with independent-particle optics (52 atoms, 36 k-points, 1 k-point for the optics, 101 empty bands): 25 s on 16 vCPUs (AMD EPYC).", "Together these used 43 vCPU-minutes."]}}